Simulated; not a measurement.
{"formula": "LiGaHfBr6", "space_group": "P-31c", "property": "Bader charges", "method": {"name": "r²SCAN+rVV10, with Bader's analysis of the density", "program": "our DFT code", "known_error": "In our tests on over 100 crystals, our DFT code's and VASP's mean charges of an element differed by 0.01 e in the median, and by about 0.3 e at most, in perchlorates, where our DFT code's match a calculation with all the electrons."}, "notes": ["A Bader charge is not an oxidation state: in a salt it's usually smaller, and in an alloy it also counts how the atoms share the space.", "Our own script averages the atoms' charges, and gives any maximum of the density on a bond between two like atoms of a non-metal or metalloid to those atoms.", "The values leave out spin–orbit coupling.", "The remaining notes are on the crystal's structure and ground state.", "The gap of a halide in r²SCAN+rVV10 is typically 25 to 35% too narrow, by our tests."], "values": {"mean_charges_e": {"Li": 0.91, "Ga": 0.72, "Hf": 2.32, "Br": -0.66}, "mean_basin_volumes_Å3": {"Li": 3.8, "Ga": 23.3, "Hf": 12.6, "Br": 37.3}}, "structure": {"cell": {"a": 6.851, "c": 13.054}, "sites": [["Li", "2c", "1/3", "2/3", 0.25], ["Ga", "2b", 0, 0, 0], ["Hf", "2d", "2/3", "1/3", 0.25], ["Br", "12i", 0.0102, 0.3696, 0.634]], "relaxed_in": "r²SCAN+rVV10", "starting_structure": "a calculated one from the Alexandria database"}, "ground_state": {"method": "r²SCAN+rVV10", "program": "our DFT code", "energy_above_hull_meV_per_atom": 42, "magnetic_order": "none"}, "run_times": {"this_property": ["Our DFT code, r²SCAN+rVV10 single point with Bader charges (18 atoms, 75 k-points): 49 s on 4 vCPUs (Intel Xeon)."]}}